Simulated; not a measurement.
{"formula": "Ta4Pd3Se12", "space_group": "C2/m", "property": "electric field gradients and quadrupole couplings", "method": {"name": "r²SCAN+rVV10", "program": "dft", "known_error": "In our tests on 74 crystals, 83 quadrupole couplings of various elements lay typically 10% from the measured ones, and within 25% four times in five, though small ones can be far off."}, "notes": ["The gradients are for atoms at rest. Vzz is the tensor's principal value of largest size. A coupling is the size of eQVzz/h, for the isotope's tabulated quadrupole moment Q (Stone, IAEA, INDC(NDS)-0833, 2021). A site's number counts its element's sites in the structure's order.", "Spin–orbit coupling is left out, which can move the gradients at and beside Ta. In our tests it moved some heavy elements' by next to nothing, and Bi's in Bi₂Se₃ by over half."], "caution": "Some of these results are doubtful; see the notes after them.", "values": {"sites": {"Pd1": {"Vzz_1e21_V_per_m2": null}, "Pd2": {"Vzz_1e21_V_per_m2": null}, "Ta1": {"Vzz_1e21_V_per_m2": -15.9, "asymmetry": 0.76, "Vzz_axis": "at 44° to its shortest bond (to Se)", "isotope": "181Ta", "quadrupole_coupling_size_MHz": 1219, "highest_NQR_line_MHz": 245}, "Ta2": {"Vzz_1e21_V_per_m2": -22.0, "asymmetry": 0.48, "Vzz_axis": "at 33° to its shortest bond (to Se)", "isotope": "181Ta", "quadrupole_coupling_size_MHz": 1684, "highest_NQR_line_MHz": 352}, "Se1": {"Vzz_1e21_V_per_m2": 17.7, "asymmetry": 0.16}, "Se2": {"Vzz_1e21_V_per_m2": 12.1, "asymmetry": 0.66}, "Se3": {"Vzz_1e21_V_per_m2": 10.9, "asymmetry": 0.29}, "Se4": {"Vzz_1e21_V_per_m2": -5.41, "asymmetry": 0.05}, "Se5": {"Vzz_1e21_V_per_m2": 10.9, "asymmetry": 0.59}, "Se6": {"Vzz_1e21_V_per_m2": -21.1, "asymmetry": 0.22}}}, "structure": {"cell": {"a": 13.343, "b": 3.514, "c": 18.839, "beta": 107.09}, "sites": [["Pd", "2a", 0, 0, 0], ["Pd", "4i", 0.0372, 0, 0.2869], ["Ta", "4i", 0.3465, 0, 0.5893], ["Ta", "4i", 0.4874, 0, 0.8477], ["Se", "4i", 0.0171, 0, 0.416], ["Se", "4i", 0.1205, 0, 0.9238], ["Se", "4i", 0.1367, 0, 0.1189], ["Se", "4i", 0.3047, 0, 0.4408], ["Se", "4i", 0.3255, 0, 0.7212], ["Se", "4i", 0.3994, 0, 0.2378]], "relaxed_in": "r²SCAN+rVV10", "starting_structure": "a calculated one from the Open Quantum Materials Database"}, "ground_state": {"method": "r²SCAN+rVV10", "program": "dft", "energy_above_hull_meV_per_atom": 29, "magnetic_order": "none"}, "notes_on_the_results": {"notes": ["In 10²¹ V/m², Vzz comes out as −2.75 (asymmetry 0.83) at Pd1 and +2.55 (asymmetry 0.22) at Pd2. That isn't given as a value, since it's what is left of large parts that cancel, on which our codes have disagreed.", "By Löwdin's projections, Ta1's d orbitals hold 3.78 electrons, and dxy + dx²−y² − (dxz + dyz)/2 − dz² is −0.11, with z along the axis of Vzz; Ta2's d orbitals hold 3.82 electrons, and dxy + dx²−y² − (dxz + dyz)/2 − dz² is −0.11, with z along the axis of Vzz. These counts move charge from anions to cations, so they compare only between sites with like neighbours, and to about 0.03 electron. A positive imbalance makes Vzz more positive, but uneven p orbitals, which aren't counted, often outweigh it.", "At Se1, Se2, Se3, Se4, Se5 and Se6, a coarser mesh of k-points may change the gradient by up to a quarter, or by 0.04 × 10²¹ V/m² where it is small.", "Where the asymmetry is near 1, Vzz's sign and axis say little."]}, "run_times": {"this_property": ["r²SCAN+rVV10 single point with electric field gradients, 2 runs (19 atoms): 40 s (216 k-points) and 2.0 min (480 k-points) on 16 vCPUs (Intel Xeon).", "r²SCAN+rVV10 single point (19 atoms, 216 k-points): 56 s on 16 vCPUs (Intel Xeon).", "Together these used 57 vCPU-minutes."]}}